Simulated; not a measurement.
{"formula": "Sr2Ni3ZnAs4", "space_group": "P-4m2", "property": "relaxed structure and formation energy", "method": {"name": "r²SCAN", "program": "dft", "known_error": "On compounds other than oxides and halides in our tests, it missed measured formation enthalpies by 0.06 eV per atom and volumes by 1.6% on average. Its competing phases and elements may have used any of our builds. Put on one zero, their energies agreed within 0.13 meV per atom in nine of ten, but about one magnetic run in fifty ended in another state."}, "notes": ["A learned potential took the relaxation's first steps, and DFT finished it. No distortion of lower symmetry was looked for, except any that an order of spins or orbitals brings, so the crystal may be unstable against one.", "The hull is built from a list of measured and predicted phases of these elements, in the same method. Most of those were relaxed by a learned potential and then loosely by DFT, which in a few left the potential's cell as it was.", "In our tests the cohesive energies of 22 transition metals missed by 0.4 eV per atom on average, and a compound carries its elements' errors in proportion.", "The states at the Fermi level are averaged over about 0.1 eV.", "A label such as Ni1 counts that element's sites, in the structure's order.", "Our list of phases has no other structure of this formula, so none was compared."], "structure": {"cell": {"a": 4.246, "c": 9.9}, "sites": [["Sr", "2g", 0, 0.5, 0.2573], ["Ni", "1a", 0, 0, 0], ["Ni", "2g", 0, 0.5, 0.6126], ["Zn", "1b", 0.5, 0.5, 0], ["As", "1c", 0.5, 0.5, 0.5], ["As", "1d", 0, 0, 0.5], ["As", "2g", 0, 0.5, 0.8592]], "relaxed_in": "r²SCAN", "before_relaxation": {"source": "a calculated one from the Alexandria database", "space_group": "P-4m2", "cell": {"a": 4.274, "c": 10.014}, "sites": [["Sr", "2g", 0, 0.5, 0.2568], ["Ni", "1a", 0, 0, 0], ["Ni", "2g", 0, 0.5, 0.6149], ["Zn", "1b", 0.5, 0.5, 0], ["As", "1c", 0.5, 0.5, 0.5], ["As", "1d", 0, 0, 0.5], ["As", "2g", 0, 0.5, 0.8586]]}}, "values": {"formation_energy_eV_per_atom": -0.701, "energy_above_hull_meV_per_atom": 49, "cohesive_energy_eV_per_atom": 3.75, "band_gap_eV": 0.0, "states_at_fermi_level_per_eV_per_atom": 0.36, "unenhanced_sommerfeld_coefficient_mJ_per_K2_per_mol_of_atoms": 0.85, "density_g_per_cm3": 6.67, "volume_Å3_per_atom": 17.84, "magnetic_order": "none", "dimensions_of_bonding": 3, "is_polar": false, "nearest_neighbours_Å": {"Ni–As": 2.4, "Zn–As": 2.54, "Sr–As": 3.21}, "neighbours": {"Sr": "8 As (4 at 3.21 and 4 at 3.22 Å) [1 more As at 3.94 Å]", "Ni1": "4 As at 2.54 Å and 4 Zn at 3.00 Å [NiAs₄ tetrahedron]", "Ni2": "5 As (4 at 2.40 and 1 at 2.44 Å) [distorted NiAs₅ square pyramid]", "Zn": "4 As at 2.54 Å and 4 Ni at 3.00 Å [ZnAs₄ tetrahedron]", "As1 and As2": "4 Ni at 2.40 Å and 4 Sr at 3.21 Å", "As3": "3 Ni (1 at 2.44 and 2 at 2.54 Å), 2 Zn at 2.54 Å and 4 Sr at 3.22 Å"}, "shortest_distances_of_other_pairs_Å": {"Sr–Ni": 3.27, "Sr–Zn": 3.32, "Ni–Ni": 3.74}, "lowest_mixture_of_other_formulas": [{"formula": "SrNi2As2", "space_group": "I4/mmm", "share_of_atoms": 0.75, "formation_energy_eV_per_atom": -0.729, "structure_is_from": "the Materials Project"}, {"formula": "SrZn2As2", "space_group": "P-3m1", "share_of_atoms": 0.25, "formation_energy_eV_per_atom": -0.815, "structure_is_from": "the Materials Project"}], "energy_above_that_mixture_meV_per_atom": 49}, "notes_on_the_results": {"notes": ["Through its 8 As, Sr shares faces with 4 Sr and 5 Ni, edges with 4 Sr, 2 Ni and 2 Zn, and corners with 4 Sr, 8 Ni and 4 Zn. Through its 4 As, Ni1 shares edges with 4 Sr and 4 Zn, and corners with 8 Sr and 8 Ni (Ni–As–Ni 113 to 123°). Through its 5 As, Ni2 shares faces with 5 Sr, edges with 4 Ni, and corners with 4 Sr, 6 Ni (Ni–As–Ni 123 to 125°) and 2 Zn. Through its 4 As, Zn shares edges with 4 Sr and 4 Ni, and corners with 8 Sr, 4 Ni and 4 Zn (Zn–As–Zn 113°).", "The formation energy is relative to fcc Sr (ferromagnetic in r²SCAN, unlike the real metal; the moments lower that metal by about 8 meV per Sr atom), ferromagnetic fcc Ni, hcp Zn and black As (not its usual form).", "No lower state came from starting with parallel or opposed spins."]}, "run_times": {"relaxation_and_ground_state": ["The learned potential PET-OMat, first guess at the structure, which DFT may not use (10 atoms): 9 s on 4 vCPUs (AMD EPYC).", "r²SCAN single point, 8 runs (10 atoms): from 12 s (196 k-points, light settings) to 28 s (196 k-points, spin-polarised, light settings) on 4 vCPUs (AMD EPYC), summing to 2.7 min.", "r²SCAN single point, 3 runs (20 atoms, spin-polarised, light settings): from 13 s (98 k-points) to 32 s (128 k-points) on 16 vCPUs (AMD EPYC), summing to 63 s.", "r²SCAN relaxation (10 atoms, 216 k-points, 5 steps): 29 s on 4 vCPUs (AMD EPYC).", "r²SCAN single point with band energies (10 atoms, 256 k-points, bands at 126 k-points): 12 s on 16 vCPUs (AMD EPYC).", "Together these used 33 vCPU-minutes."]}}